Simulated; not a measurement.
{"material": "amorphous SiO₂/largely crystalline HfO₂ with an oxide layer of 50% Ba and 50% Mg", "family": "dipole layers between amorphous silica and largely crystalline hafnia", "design": {"dopant": "Ba", "codopant": "Mg", "share": 50}, "added_cations_1e14_per_cm2": {"Ba": 3.63, "Mg": 3.63}, "method": "Learned potentials made this structure. NEP89 quenched the two films, and PET-MAD relaxed them, and then, with every mass set to 25 u, melted the middle of the stack at 5000 K, held it at 3200 K for 4.5 ps, cooled it to 1400 K in 9 ps and then to 100 K, and relaxed it. r²SCAN at 500 eV (PAW, Γ point, dipole correction) then relaxed it for up to 12 steps, towards 0.12 eV/Å. Atoms tagged 0 stayed where the potentials put them, and those tagged 2 moved as one body. The undoped stacks' and crystalline oxides' values were calculated beforehand in the DFT code, with the same PAW files. A threshold shift is the vacuum step of a blank, which is the same stack with a layer of HfO₂, less this stack's.", "check_against_measurements": "This method missed its check: for six elements, differences between mean shifts were 0.32 V off, where 0.25 was allowed and predicting no change gives 0.44. That supports a large change's direction, and not its size. The other quantities are unchecked. No measured shift was compared for Ba.", "limits": "There is no silicon channel, gate metal or fixed charge, and the layer was put at the interface by hand. The potentials have no explicit long-range electrostatics. PET-MAD's energies favour large dipoles more than r²SCAN's do, so it probably exaggerates differences between layers. The slab's free faces can set its gap. The melt's height is fixed by an assumed volume for each oxide, which the added thickness mostly repeats.", "note": "This is one small glass. Its step scatters from glass to glass by 0.6 to 1.2 V, depending on the layer, so only the mean of many is a prediction. A state's shares are as the DFT code divides it among the atoms, and another division would give other shares.", "zero_of_the_shifts": "The blank only adds HfO₂ to HfO₂, which should shift nothing, yet its vacuum step lies 0.26 ± 0.05 V from that of the stack with no layer, for an unknown cause. So the zero of these shifts is unsure by about that much, and those from the blank were mostly more negative than the measured ones.", "threshold_shift_of_all_cells_V": {"mean": -0.983, "standard_error": 0.074, "cells": 128, "mean_from_the_stack_with_no_layer": -0.718}, "r2SCAN": {"vacuum_step_hafnia_less_silica_eV": -1.044, "slab_gap_eV": 3.589, "highest_filled_state_shares": {"Si": 0.0, "O": 0.89, "Hf": 0.0, "Mg": 0.01, "Ba": 0.09}, "lowest_empty_state_shares": {"Si": 0.0, "O": 0.39, "Hf": 0.61, "Mg": 0.0, "Ba": 0.0}, "threshold_shift_V": -0.5, "largest_force_left_eV_per_angstrom": 0.109, "dopants": {"Ba": {"effective_coordination_number": 4.91, "oxygen_bond_angstrom": 2.658, "share_of_its_oxygens_on_Si": 0.62, "share_of_its_oxygens_on_Hf": 0.31}, "Mg": {"effective_coordination_number": 4.43, "oxygen_bond_angstrom": 2.044, "share_of_its_oxygens_on_Si": 0.44, "share_of_its_oxygens_on_Hf": 0.56}}, "Si_O_Si_bridges": 43, "oxygens_on_one_Si": 10, "O_O_bonds": 0}, "structure_from_the_learned_potentials": {"cell_angstrom": [10.5, 10.5, 29.0], "elements": "Si O Si Si Si O O O O Si O O Si O O O O O Si O O Si O O Si Si O Si O Si O O O O Si O O Si O Si O O O Si Si O Si Si Si O Si O O O Si O O O O O O O O Si O O O O O Si O O Hf O Hf O O O O O O Hf O O O Hf Hf O Hf O O Hf Hf Hf O O Hf O Hf O O Hf Hf Hf O Hf O O O Hf O O Hf Hf Hf O O O O O O Hf O O Hf O O O O O O O O O O Hf O O Hf Hf O O O O O O Mg Mg O Mg O Ba Mg O Ba O Ba O O Ba", "tags": "0000100111000100000111001101100111011011100001101100001110011011110010002212121222122121222221112111211221222211221221211221112222211111121111111111111111111111", "positions_angstrom": [[8.664, 9.329, 6.339], [10.185, 8.838, 6.278], [7.684, 6.596, 6.192], [7.259, 2.282, 8.618], [8.899, 8.309, 11.308], [2.057, 10.131, 6.26], [5.978, 1.662, 7.824], [2.728, 5.224, 11.374], [4.442, 6.829, 12.478], [2.842, 2.43, 9.147], [9.453, 3.037, 5.345], [3.985, 9.291, 7.735], [4.941, 5.082, 6.365], [10.213, 0.167, 9.517], [10.035, 4.465, 7.594], [1.264, 8.725, 8.324], [8.048, 9.364, 7.859], [1.68, 3.224, 8.391], [7.469, 8.053, 8.659], [3.568, 9.744, 12.482], [3.684, 7.33, 9.846], [1.967, 10.025, 12.42], [6.226, 5.941, 5.849], [8.746, 0.332, 5.729], [5.316, 4.348, 9.248], [3.968, 6.274, 11.076], [8.416, 2.32, 7.503], [9.153, 0.735, 10.628], [4.263, 3.148, 9.263], [5.539, 1.998, 6.278], [4.389, 0.881, 6.008], [7.427, 7.375, 15.744], [10.269, 8.142, 10.409], [7.901, 1.435, 9.869], [3.386, 0.126, 7.05], [2.276, 2.64, 10.688], [0.562, 4.721, 10.101], [2.026, 5.938, 6.213], [8.739, 9.949, 11.556], [5.024, 10.203, 11.647], [6.815, 3.731, 9.205], [6.88, 1.986, 5.356], [7.811, 8.13, 5.591], [4.512, 8.522, 9.036], [0.859, 4.606, 8.508], [9.773, 1.763, 11.754], [0.352, 2.118, 12.958], [1.22, 8.806, 6.702], [1.611, 4.07, 11.176], [5.204, 5.266, 10.58], [9.922, 4.499, 5.965], [8.8, 5.603, 5.57], [1.813, 5.718, 7.814], [5.887, 7.891, 8.518], [5.865, 6.91, 16.006], [0.932, 3.65, 12.601], [5.214, 1.264, 11.763], [4.932, 5.23, 7.969], [3.539, 5.602, 5.747], [1.705, 9.769, 10.832], [1.646, 1.108, 12.815], [0.9, 5.006, 5.449], [4.807, 9.687, 10.117], [0.639, 9.31, 9.712], [7.75, 7.921, 10.224], [5.705, 5.466, 15.334], [4.967, 3.49, 6.054], [1.839, 7.519, 5.96], [1.175, 9.23, 13.553], [8.409, 1.913, 5.932], [7.998, 6.759, 7.807], [3.024, 1.074, 8.293], [6.254, 5.275, 22.129], [7.366, 3.525, 21.838], [4.604, 0.131, 19.61], [10.087, 0.022, 21.641], [6.882, 10.07, 16.443], [7.696, 1.776, 23.652], [8.894, 4.988, 19.406], [4.887, 1.772, 23.604], [10.086, 3.518, 21.637], [3.59, 0.022, 23.228], [3.205, 7.75, 18.718], [2.118, 0.021, 21.836], [7.367, 0.027, 21.839], [1.694, 8.712, 18.018], [1.002, 1.772, 22.118], [2.8, 10.316, 18.857], [1.004, 8.772, 22.12], [2.446, 8.773, 23.65], [2.445, 1.775, 23.644], [8.842, 3.522, 23.226], [1.004, 5.271, 22.119], [10.245, 3.505, 19.473], [8.458, 4.654, 16.54], [8.824, 1.994, 19.15], [6.255, 8.776, 22.127], [2.381, 9.094, 16.189], [10.075, 6.801, 19.439], [6.239, 3.572, 17.871], [4.838, 0.025, 21.644], [4.742, 6.88, 19.468], [4.265, 10.1, 16.208], [8.841, 0.024, 23.227], [7.698, 5.273, 23.655], [2.005, 1.609, 18.027], [10.14, 1.773, 23.597], [4.888, 5.274, 23.603], [2.116, 7.022, 21.837], [6.252, 1.775, 22.128], [3.511, 2.242, 19.185], [6.051, 9.295, 12.492], [3.59, 7.021, 23.229], [3.588, 3.522, 23.228], [9.905, 0.221, 19.519], [10.085, 7.021, 21.637], [4.888, 8.772, 23.6], [5.577, 8.856, 19.935], [2.445, 5.272, 23.649], [0.813, 1.75, 20.001], [0.501, 0.116, 17.836], [8.844, 7.022, 23.228], [7.698, 8.778, 23.654], [7.923, 2.034, 16.323], [4.932, 3.61, 19.475], [6.246, 5.323, 19.976], [4.837, 7.022, 21.644], [10.14, 5.27, 23.594], [4.837, 3.522, 21.645], [2.117, 3.524, 21.832], [10.14, 8.767, 23.596], [2.671, 1.145, 16.23], [0.401, 8.77, 19.884], [8.353, 7.271, 18.433], [0.549, 3.065, 17.647], [8.264, 8.799, 16.929], [0.799, 5.235, 20.008], [7.366, 7.026, 21.844], [7.166, 1.238, 17.914], [7.464, 5.379, 18.106], [8.251, 10.073, 18.622], [6.52, 3.205, 13.941], [6.04, 1.663, 19.968], [5.169, 0.618, 17.753], [9.761, 9.282, 15.76], [10.303, 2.052, 14.464], [4.67, 8.433, 13.551], [6.783, 3.718, 15.784], [5.79, 6.707, 17.659], [0.973, 10.326, 15.376], [0.462, 7.157, 17.713], [6.833, 5.536, 12.917], [9.618, 2.992, 16.192], [4.868, 8.098, 15.491], [4.109, 2.554, 13.537], [3.764, 5.141, 19.33], [10.458, 7.191, 14.599], [8.861, 7.389, 12.592], [4.797, 0.348, 14.602], [7.381, 0.71, 13.943]]}, "structure_after_r2SCAN": {"cell_angstrom": [10.5, 10.5, 29.0], "elements": "Si O Si Si Si O O O O Si O O Si O O O O O Si O O Si O O Si Si O Si O Si O O O O Si O O Si O Si O O O Si Si O Si Si Si O Si O O O Si O O O O O O O O Si O O O O O Si O O Hf O Hf O O O O O O Hf O O O Hf Hf O Hf O O Hf Hf Hf O O Hf O Hf O O Hf Hf Hf O Hf O O O Hf O O Hf Hf Hf O O O O O O Hf O O Hf O O O O O O O O O O Hf O O Hf Hf O O O O O O Mg Mg O Mg O Ba Mg O Ba O Ba O O Ba", "tags": "0000100111000100000111001101100111011011100001101100001110011011110010002212121222122121222221112111211221222211221221211221112222211111121111111111111111111111", "positions_angstrom": [[8.664, 9.329, 6.339], [10.185, 8.838, 6.278], [7.684, 6.596, 6.192], [7.259, 2.282, 8.618], [8.976, 8.36, 11.292], [2.057, 10.131, 6.26], [5.978, 1.662, 7.824], [2.728, 5.288, 11.378], [4.493, 6.918, 12.402], [2.851, 2.436, 9.144], [9.453, 3.037, 5.345], [3.985, 9.291, 7.735], [4.941, 5.082, 6.365], [10.21, 0.197, 9.426], [10.035, 4.465, 7.594], [1.264, 8.725, 8.324], [8.048, 9.364, 7.859], [1.68, 3.224, 8.391], [7.469, 8.053, 8.659], [3.624, 9.842, 12.377], [3.663, 7.341, 9.81], [2.034, 10.133, 12.287], [6.226, 5.941, 5.849], [8.746, 0.332, 5.729], [5.32, 4.344, 9.237], [3.982, 6.308, 11.044], [8.416, 2.32, 7.503], [9.191, 0.766, 10.565], [4.272, 3.148, 9.221], [5.539, 1.998, 6.278], [4.389, 0.881, 6.008], [7.432, 7.553, 15.419], [10.359, 8.21, 10.427], [7.905, 1.459, 9.871], [3.386, 0.126, 7.05], [2.308, 2.712, 10.683], [0.559, 4.757, 10.093], [2.026, 5.938, 6.213], [8.799, 9.998, 11.511], [5.062, 10.332, 11.534], [6.825, 3.748, 9.169], [6.88, 1.986, 5.356], [7.811, 8.13, 5.591], [4.512, 8.522, 9.036], [0.859, 4.606, 8.508], [9.857, 1.813, 11.646], [0.422, 2.155, 12.856], [1.22, 8.806, 6.702], [1.626, 4.131, 11.156], [5.193, 5.269, 10.561], [9.922, 4.499, 5.965], [8.8, 5.603, 5.57], [1.813, 5.718, 7.814], [5.887, 7.891, 8.518], [5.894, 7.086, 15.747], [0.921, 3.72, 12.569], [5.208, 1.397, 11.545], [4.932, 5.23, 7.969], [3.539, 5.602, 5.747], [1.788, 9.939, 10.69], [1.75, 1.211, 12.729], [0.9, 5.006, 5.449], [4.827, 9.716, 10.054], [0.672, 9.379, 9.676], [7.825, 7.925, 10.211], [5.701, 5.636, 15.1], [4.967, 3.49, 6.054], [1.839, 7.519, 5.96], [1.159, 9.329, 13.332], [8.409, 1.913, 5.932], [7.998, 6.759, 7.807], [3.024, 1.074, 8.293], [6.352, 5.473, 21.797], [7.464, 3.723, 21.506], [4.69, 0.303, 19.289], [10.185, 0.22, 21.309], [6.974, 10.277, 16.167], [7.794, 1.974, 23.32], [8.998, 5.169, 19.067], [4.985, 1.97, 23.272], [10.184, 3.716, 21.305], [3.688, 0.22, 22.896], [3.412, 8.046, 18.293], [2.216, 0.219, 21.504], [7.465, 0.225, 21.507], [1.793, 8.921, 17.702], [1.1, 1.97, 21.786], [2.88, 10.543, 18.529], [1.102, 8.97, 21.788], [2.543, 8.971, 23.318], [2.543, 1.973, 23.312], [8.94, 3.72, 22.894], [1.102, 5.469, 21.787], [10.34, 3.698, 19.162], [8.549, 4.858, 16.202], [8.934, 2.175, 18.833], [6.353, 8.974, 21.795], [2.384, 9.319, 15.859], [10.193, 6.979, 19.113], [6.319, 3.793, 17.562], [4.936, 0.223, 21.312], [4.841, 7.087, 19.156], [4.278, 10.322, 15.941], [8.939, 0.222, 22.895], [7.796, 5.471, 23.323], [2.091, 1.841, 17.711], [10.237, 1.971, 23.265], [4.986, 5.472, 23.271], [2.214, 7.22, 21.505], [6.349, 1.973, 21.796], [3.601, 2.477, 18.837], [6.121, 9.449, 12.36], [3.688, 7.219, 22.897], [3.686, 3.72, 22.896], [10.018, 0.411, 19.187], [10.183, 7.219, 21.305], [4.986, 8.97, 23.268], [5.711, 9.063, 19.623], [2.543, 5.47, 23.317], [0.924, 1.947, 19.67], [0.594, 0.337, 17.488], [8.942, 7.22, 22.896], [7.796, 8.976, 23.322], [7.985, 2.235, 16.072], [5.018, 3.826, 19.153], [6.353, 5.522, 19.658], [4.935, 7.22, 21.312], [10.238, 5.468, 23.262], [4.935, 3.72, 21.313], [2.215, 3.722, 21.5], [10.238, 8.965, 23.264], [2.764, 1.388, 15.924], [0.52, 8.961, 19.539], [8.483, 7.437, 18.106], [0.641, 3.296, 17.328], [8.289, 8.949, 16.631], [0.901, 5.42, 19.682], [7.464, 7.224, 21.512], [7.263, 1.394, 17.643], [7.561, 5.565, 17.791], [8.377, 10.239, 18.316], [6.615, 3.367, 13.697], [6.13, 1.855, 19.637], [5.252, 0.806, 17.453], [9.805, 9.401, 15.531], [10.376, 2.006, 14.357], [4.753, 8.549, 13.39], [6.835, 3.889, 15.534], [5.909, 6.911, 17.394], [0.925, 10.561, 15.131], [0.632, 7.3, 17.408], [6.977, 5.677, 12.739], [9.675, 3.17, 15.942], [4.875, 8.287, 15.317], [4.186, 2.75, 13.354], [3.858, 5.369, 19.015], [10.688, 7.272, 14.541], [8.967, 7.444, 12.572], [4.897, 0.553, 14.369], [7.461, 0.862, 13.75]]}, "run_times": ["melt and quench of 2 cells with the learned potential PET-MAD, 64 runs (160 atoms): 2,010 to 4,848 s each on 4 vCPUs (AMD EPYC, Intel Xeon).", "r²SCAN relaxation, 128 runs (160 atoms): 110 to 1,041 s each on 16 vCPUs (AMD EPYC, Intel Xeon).", "HSE06 single point, 4 runs (160 atoms): 398 to 559 s each on 16 vCPUs (AMD EPYC)."]}